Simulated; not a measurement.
{"formula": "ThGeO4", "space_group": "I4_1/a", "property": "relaxed structure and formation energy", "method": {"name": "r²SCAN", "program": "our DFT code", "known_error": "On oxides and halides in our tests, it missed measured formation enthalpies by 0.07 eV per atom and volumes by 1% on average. Its competing phases and elements may have used any of our builds. Put on one zero, their energies agreed within 0.13 meV per atom in nine of ten, but about one magnetic run in fifty ended in another state."}, "notes": ["A learned potential took the relaxation's first steps, and DFT finished it. No distortion of lower symmetry was looked for, except any that an order of spins or orbitals brings, so the crystal may be unstable against one.", "The values with spin–orbit coupling rest on a further run, with no atom moved. All the others leave it out. In our tests on ThN and ThTe, the coupling raised the formation energy by 0.01 eV per atom in our DFT code, but by 0.06 and 0.03 in VASP.", "The hull is built from a list of measured and predicted phases of these elements, in the same method. Most of those were relaxed by a learned potential and then loosely by DFT, which in a few left the potential's cell as it was.", "In our tests the cohesive energies of Th to Cm missed by up to 1 eV per atom.", "The formation energy is relative to fcc Th, diamond Ge and O₂ molecules.", "Thorium has no stable isotope, so this crystal is radioactive.", "The gap in r²SCAN is typically 20 to 30% too narrow, by our tests."], "structure": {"origin_choice": 2, "cell": {"a": 5.152, "c": 11.546}, "sites": [["Th", "4a", 0, 0.25, 0.125], ["Ge", "4b", 0, 0.25, 0.625], ["O", "16f", 0.1486, 0.0044, 0.2962]], "relaxed_in": "r²SCAN", "before_relaxation": {"source": "a calculated one from the Materials Project", "space_group": "I4_1/a", "origin_choice": 2, "cell": {"a": 5.139, "c": 11.527}, "sites": [["Th", "4a", 0, 0.25, 0.125], ["Ge", "4b", 0, 0.25, 0.625], ["O", "16f", 0.1499, 0.0049, 0.2961]]}}, "values": {"formation_energy_eV_per_atom": -3.014, "energy_above_hull_meV_per_atom": 0, "cohesive_energy_eV_per_atom": 6.54, "band_gap_eV": 4.88, "gap_is_direct": true, "least_direct_gap_eV": 4.88, "density_g_per_cm3": 7.99, "volume_Å3_per_atom": 12.77, "magnetic_order": "none", "formation_energy_with_spin_orbit_eV_per_atom": -3.015, "band_gap_with_spin_orbit_eV": 4.87, "least_direct_gap_with_spin_orbit_eV": 4.87, "dimensions_of_bonding": 3, "is_polar": false, "nearest_neighbours_Å": {"Ge–O": 1.77, "Th–O": 2.39}, "neighbours": {"Th": "8 O (4 at 2.39 and 4 at 2.47 Å) [ThO₈ triangular dodecahedron]", "Ge": "4 O at 1.77 Å [GeO₄ tetrahedron, angles 105 to 118°]", "O": "1 Ge at 1.77 Å and 2 Th at 2.39 and 2.47 Å"}, "shortest_distances_of_other_pairs_Å": {"Th–Ge": 3.64, "Th–Th": 3.87, "Ge–Ge": 3.87}, "lowest_mixture_of_other_formulas": [{"formula": "GeO2", "space_group": "P4_2/mnm", "share_of_atoms": 0.5, "formation_energy_eV_per_atom": -1.818, "structure_is_from": "the Materials Project"}, {"formula": "ThO2", "space_group": "Fm-3m", "share_of_atoms": 0.5, "formation_energy_eV_per_atom": -4.194, "structure_is_from": "the Materials Project"}], "energy_above_that_mixture_meV_per_atom": -8}, "measured": ["The measured bulk modulus is 186 GPa, at room temperature, by high-pressure x-ray diffraction, on a powder (Errandonea et al., arXiv:1007.0119, 2010).", "The measured slope of the bulk modulus with pressure is 4.7, at room temperature, by x-ray diffraction under pressure, on a powder (Errandonea et al., arXiv:1007.0119, 2010).", "The measured pressure of the first change of structure is about 26 GPa, to a monoclinic structure of the fergusonite type, at room temperature, by x-ray diffraction under pressure, on a powder (Errandonea et al., arXiv:1007.0119, 2010).", "Measured: density 8.05 g/cm³ (scheelite (α), X-ray density).", "Measured: density 7.98 g/cm³ (scheelite (α), directly measured density).", "Measured on ThGeO4 (I41/amd): volume 14.24 Å³/atom (diffraction)."], "notes_on_the_results": {"notes": ["Through its 8 O, Th shares edges with 4 Th, and corners with 8 Ge. Through its 4 O, Ge shares corners with 8 Th.", "Another structure of this formula, a measured one (COD 1001686) in space group I4_1/amd, lies 1 meV per atom below the crystal, which counts as a tie, and its volume is about 13% larger.", "The relaxed crystal is itself among the listed phases, one from the Materials Project, and the Materials Project or the COD lists a sample in its space group.", "No moments survive from a start with parallel spins.", "The band gap is direct, at Γ."]}, "run_times": {"relaxation_and_ground_state": ["Our DFT code, r²SCAN single point, 2 runs (12 atoms): 4 s (36 k-points) and 17 s (75 k-points, spin-polarised) on 4 vCPUs.", "Our DFT code, r²SCAN single point (12 atoms, 245 k-points): 3 s on one H100 GPU.", "Our DFT code, r²SCAN relaxation (12 atoms, 75 k-points, 5 steps): 3 s on one H100 GPU.", "Our DFT code, r²SCAN single point with band energies, 2 runs (12 atoms, 75 k-points): 6 s (bands at 13 k-points) and 10 s (bands at 80 k-points) on 4 vCPUs (Intel Xeon 6975P-C).", "Our DFT code, r²SCAN+SOC single point with band energies (12 atoms, 36 k-points, bands at 9 k-points): 3 s on one H100 GPU.", "Together these used 2.5 vCPU-minutes and 9 s of an H100."]}}